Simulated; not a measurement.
{"formula": "CaFeOSe", "space_group": "Pnma", "property": "electric field gradients and quadrupole couplings", "method": {"name": "r²SCAN", "program": "dft", "known_error": "In our tests on 74 crystals, none a known magnet or with a U, 83 quadrupole couplings lay typically 10% from the measured ones, but small ones can be far off, and in four salts with nearly degenerate d orbitals Fe's Mössbauer splittings were mostly 1.6 to 3 times too large."}, "notes": ["The gradients are for atoms at rest. Vzz is the tensor's principal value of largest size. A coupling is the size of eQVzz/h, for the isotope's tabulated quadrupole moment Q (Stone, IAEA, INDC(NDS)-0833, 2021).", "The gradients are those of the magnetic state, whose order, uneven filling of the orbitals or slight distortion can give a site a gradient or an asymmetry that the structure's symmetry forbids. Where it makes a site's atoms differ, the largest is given. An NQR line leaves out the hyperfine field of that order, which would split it.", "The remaining notes are on the crystal's structure and ground state.", "r²SCAN can choose the wrong magnetic order, or give one to a crystal that really has none.", "r²SCAN puts the magnetic metals Cr, Fe and Co too low in energy beside many of their compounds, so this crystal's energy above the hull may be too high."], "caution": "The crystal's structure or ground state is in some doubt; see the notes after the results.", "structure": {"cell": {"a": 5.897, "b": 3.91, "c": 13.034}, "sites": [["Ca", "4c", 0.2467, 0.25, 0.0818], ["Fe", "4c", 0.1137, 0.25, 0.7928], ["O", "4c", 0.2995, 0.25, 0.6751], ["Se", "4c", 0.2432, 0.25, 0.4029]], "relaxed_in": "r²SCAN", "starting_structure": "a calculated one from the Materials Project"}, "values": {"sites": {"Ca": {"Vzz_1e21_V_per_m2": -3.07, "asymmetry": 0.42, "isotope": "43Ca", "quadrupole_coupling_size_MHz": 3.03, "highest_NQR_line_MHz": 0.638}, "Fe": {"Vzz_1e21_V_per_m2": 5.59, "asymmetry": 0.06}, "O": {"Vzz_1e21_V_per_m2": 2.65, "asymmetry": 0.48, "Vzz_axis": "at 39° to its shortest bond (to Fe)", "isotope": "17O", "quadrupole_coupling_size_MHz": 1.64, "highest_NQR_line_MHz": 0.473}, "Se": {"Vzz_1e21_V_per_m2": -4.06, "asymmetry": 0.11}}}, "ground_state": {"method": "r²SCAN", "program": "dft", "energy_above_hull_meV_per_atom": 45, "magnetic_order": "antiferromagnetic"}, "notes_on_the_results": {"notes": ["By Löwdin's projections, O's p orbital along the axis of Vzz holds 1.68 electrons, and the two across it 1.73 each on average. These counts move charge from anions to cations, so they compare only between sites with like neighbours, and to about 0.03 electron. In our tests an imbalance of under 0.2 electron followed the gradient poorly.", "The remaining notes are on the crystal's structure and ground state.", "Without a U, the gap in r²SCAN of a compound with moments on an open d shell can be several times too narrow."]}, "run_times": {"this_property": ["r²SCAN single point with electric field gradients (16 atoms, 140 k-points, spin-polarised): 43 s on 16 vCPUs (AMD EPYC).", "r²SCAN single point (16 atoms, 140 k-points, spin-polarised): 59 s on 16 vCPUs (AMD EPYC).", "Together these used 27 vCPU-minutes."]}}